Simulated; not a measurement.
{"material": "amorphous Ge₃₂Sb₁₆Se₃₁Te₂₁", "family": "infrared chalcogenide glasses", "design": {"base": "Ge", "second": "Sb", "second_percent": 16, "third": "Se", "third_percent": 31, "fourth": "Te", "fourth_percent": 21}, "nominal_atomic_percent": {"Ge": 32.0, "Sb": 16.0, "Se": 31.0, "Te": 21.0}, "method": "One cell of this glass, which learned potentials quenched from the melt and DFT then relaxed. One cell's values scatter about the glass's. The melts were cooled under a load, which was chosen to bring six trial glasses near their measured densities. So fast a quench leaves more disorder than a real glass has, and the composition may really crystallise or unmix. VASP then calculated the cells in r²SCAN+rVV10 at one k-point, without spin. A learned potential proposes how the ions follow a strain or a field, and directions in which it slides are pinned. That can leave one cell's modulus a fifth too high. The moduli are Voigt's averages, an upper bound. Neighbours are counted within 0.4 Å of the sum of their covalent radii but not across four-membered rings, and their means are over the atoms. The mean bond length averages each kind of bond's median. The formation energy is from the elements' crystals and molecules, with no correction. The electrons' responses are plain r²SCAN's. The spectrum is of independent electrons on a finer mesh, with the empty bands raised by HSE06's shift. Tauc's line is fitted where α is 100,000 to 400,000 per cm. The index is at 1550 nm, from that spectrum alone. The index leaves out the defects' absorption, below the Tauc gap or under 0.25 eV in r²SCAN. A nearly gapless cell's index can be a fifth from the others'.", "check_against_measurements": {"summary": "Against measurements on chalcogenide films and glasses, this method's mean error, and its root-mean-square error in a change, were: density 3% low and 4% (32 cases, and 1 with no value); Young's modulus 14% low and 20% (32 cases); index 7% high and 11% (18 cases); dielectric constant κ 4% high and 24% (8 cases, and 2 with no value); Tauc gap 22% low and 29% (27 cases). Over amorphous materials of all sorts, they were 1% high and 2% for 50 bond lengths, and 1% high and 13% for 53 coordination numbers. Between like materials the Tauc gap did no better than predicting no change. There were too few cases to judge dielectric constant κ. No formation energy or thermal conductivity was compared.", "properties": {"density": {"bar": "met", "least_change_taken_as_resolved": "10%"}, "Young's modulus": {"bar": "missed, with an error in a change of 20%, against a bar of 13% and 44% for predicting no change", "least_change_taken_as_resolved": "22%"}, "refractive index": {"bar": "missed, with an error in a change of 11%, against a bar of 3.5% and 22% for predicting no change", "least_change_taken_as_resolved": "13%"}, "mean bond length": {"bar": "missed, with an error in a change of 2.7% among films, against a bar of 2% and 22% for predicting no change", "least_change_taken_as_resolved": "4%"}, "mean coordination number": {"bar": "missed, with an error in a change of 13% (15% among films), against a bar of 10% and 69% for predicting no change", "least_change_taken_as_resolved": "17%"}}, "failed": {"Tauc gap, between like materials": "an error in a change of 29%, against a bar of 9% and 24% for predicting no change"}}, "atoms_in_the_cell": {"Ge": 32, "Sb": 16, "Se": 31, "Te": 21}, "density_g_per_cm3": 5.283, "youngs_modulus_gpa": 26.824, "mean_coordination": 2.9, "mean_bond_length_angstrom": 2.639, "formation_energy_ev_per_atom": -0.061, "bulk_modulus_gpa": 21.979, "shear_modulus_gpa": 10.344, "failures": [], "structure_from_the_learned_potential": {"cubic_cell_side_angstrom": 14.358, "positions_angstrom": {"Ge": [[2.166, 3.211, 3.923], [2.153, 10.444, 13.623], [0.19, 7.108, 0.129], [0.765, 3.807, 13.123], [0.986, 4.694, 10.857], [11.481, 9.931, 10.459], [0.616, 7.468, 4.441], [13.517, 11.053, 6.761], [10.334, 7.749, 4.596], [6.519, 8.587, 6.336], [8.438, 4.346, 3.266], [5.381, 4.74, 9.648], [8.021, 10.568, 3.581], [9.072, 4.422, 11.138], [13.182, 1.55, 10.645], [2.839, 8.896, 7.087], [1.514, 8.177, 12.68], [14.13, 9.802, 2.729], [2.708, 3.54, 0.354], [9.319, 0.342, 4.99], [11.953, 4.004, 4.595], [5.612, 9.12, 10.419], [11.569, 11.966, 3.982], [6.978, 2.664, 2.127], [3.173, 2.26, 7.785], [0.02, 12.261, 8.986], [3.961, 6.015, 0.854], [9.447, 5.604, 7.23], [7.134, 7.449, 1.711], [10.653, 1.02, 10.948], [0.882, 4.932, 5.214], [5.527, 8.785, 13.388]], "Sb": [[0.747, 13.918, 3.522], [2.627, 0.188, 11.853], [2.659, 13.05, 1.389], [7.453, 1.048, 9.357], [9.23, 6.794, 12.385], [12.388, 6.165, 3.159], [11.426, 2.506, 1.024], [4.593, 5.59, 5.755], [8.217, 0.493, 13.675], [8.263, 8.291, 10.157], [5.618, 13.554, 2.494], [10.699, 13.061, 8.27], [0.737, 7.397, 10.208], [4.637, 12.586, 10.868], [3.604, 11.459, 7.257], [9.517, 3.497, 5.542]], "Se": [[10.005, 4.052, 8.969], [13.495, 3.797, 6.366], [10.54, 3.043, 12.386], [0.219, 0.334, 9.005], [1.693, 6.424, 1.84], [7.36, 6.631, 7.782], [7.194, 12.758, 0.585], [4.442, 11.048, 13.442], [1.097, 2.576, 1.908], [7.271, 6.378, 3.855], [13.51, 3.749, 9.698], [14.191, 1.607, 12.865], [11.148, 7.18, 6.884], [9.172, 1.387, 1.772], [1.172, 12.704, 13.452], [12.331, 1.949, 3.396], [2.392, 4.938, 7.06], [13.279, 5.202, 13.797], [2.153, 10.342, 1.662], [3.654, 7.088, 12.816], [10.824, 10.441, 8.173], [12.925, 8.652, 0.806], [9.38, 12.544, 3.221], [8.649, 9.715, 5.689], [2.262, 11.355, 9.537], [8.737, 9.233, 1.697], [4.259, 4.313, 3.454], [5.77, 11.324, 3.835], [12.003, 9.7, 4.58], [5.029, 8.485, 1.581], [8.458, 13.502, 7.046]], "Te": [[10.813, 13.843, 13.183], [4.02, 1.219, 14.04], [7.507, 13.226, 11.162], [1.303, 11.549, 5.027], [3.262, 8.094, 4.63], [3.194, 3.268, 10.48], [3.969, 7.412, 8.987], [6.761, 3.113, 11.42], [12.986, 12.263, 1.853], [13.259, 11.627, 11.282], [12.203, 7.414, 10.597], [5.727, 3.276, 7.345], [10.323, 5.183, 1.527], [4.864, 0.062, 8.576], [0.259, 8.362, 7.102], [7.094, 5.713, 14.072], [6.271, 10.58, 8.257], [2.895, 0.968, 5.021], [12.345, 13.608, 5.95], [6.739, 1.089, 4.408], [9.453, 10.193, 12.051]]}}, "structure_relaxed_by_dft": {"cubic_cell_side_angstrom": 14.349, "positions_angstrom": {"Ge": [[2.229, 3.002, 3.874], [2.14, 10.7, 14.022], [0.156, 7.215, 0.263], [0.996, 3.94, 13.087], [1.131, 4.895, 10.82], [11.437, 9.972, 10.577], [0.63, 7.227, 4.175], [13.411, 11.021, 6.989], [10.32, 7.779, 4.44], [6.492, 8.556, 6.249], [8.392, 4.311, 3.153], [5.604, 4.739, 9.526], [7.939, 10.599, 3.58], [9.124, 4.412, 11.028], [13.442, 1.63, 10.606], [2.69, 8.889, 7.144], [1.432, 8.491, 12.91], [14.123, 9.77, 2.88], [3.021, 3.518, 0.304], [9.169, 0.315, 4.897], [11.813, 3.708, 4.523], [5.526, 9.09, 10.394], [11.457, 11.914, 4.114], [6.84, 2.795, 1.872], [3.107, 2.397, 7.791], [0.175, 12.222, 9.143], [4.024, 6.14, 0.953], [9.404, 5.548, 7.113], [7.118, 7.45, 1.757], [10.921, 1.161, 10.92], [0.754, 4.675, 5.051], [5.524, 8.818, 13.477]], "Sb": [[0.282, 13.963, 3.974], [2.768, 0.07, 11.986], [2.343, 13.689, 1.948], [7.359, 0.929, 9.082], [9.179, 6.735, 12.379], [12.303, 6.01, 3.303], [11.341, 2.474, 0.696], [4.523, 5.583, 5.737], [8.33, 0.284, 13.285], [8.253, 8.29, 10.176], [5.678, 13.346, 1.874], [10.284, 13.021, 8.484], [0.702, 7.671, 10.316], [4.712, 12.413, 11.073], [3.561, 11.432, 7.382], [9.316, 3.386, 5.473]], "Se": [[10.119, 4.106, 8.881], [13.443, 3.372, 6.221], [10.861, 3.292, 12.198], [0.487, 0.289, 9.075], [1.644, 6.253, 1.945], [7.355, 6.616, 7.784], [7.542, 12.482, 0.191], [4.453, 11.091, 13.604], [1.424, 2.217, 1.733], [7.283, 6.362, 3.892], [13.782, 3.789, 9.571], [0.017, 1.75, 12.847], [11.076, 7.139, 6.758], [8.949, 1.502, 1.34], [1.217, 12.954, 13.733], [12.116, 1.751, 3.124], [2.271, 4.919, 6.951], [13.426, 5.273, 13.77], [2.197, 10.749, 2.029], [3.539, 7.267, 12.944], [10.669, 10.423, 8.324], [12.765, 8.584, 1.011], [9.333, 12.537, 3.183], [8.603, 9.777, 5.679], [2.505, 11.261, 9.813], [8.662, 9.276, 1.666], [4.289, 4.212, 3.476], [5.726, 11.354, 3.689], [12.047, 9.713, 4.777], [4.999, 8.512, 1.675], [8.194, 13.416, 6.885]], "Te": [[11.097, 14.061, 13.263], [4.497, 1.308, 13.806], [8.042, 12.959, 10.665], [1.123, 11.543, 5.199], [3.167, 8.155, 4.685], [3.309, 3.441, 10.389], [3.898, 7.374, 8.991], [6.896, 3.031, 11.313], [12.944, 12.173, 2.027], [13.252, 11.65, 11.403], [12.154, 7.454, 10.608], [5.709, 3.228, 7.202], [10.318, 5.214, 1.482], [4.687, 0.079, 8.858], [0.12, 8.361, 7.24], [6.988, 5.711, 14.086], [6.232, 10.534, 8.213], [2.855, 0.739, 5.023], [12.009, 13.604, 6.049], [6.54, 0.912, 3.907], [9.4, 10.19, 12.186]]}}, "run_times": ["melt and quench on a learned NEP in LAMMPS, and an anneal on PET-MAD-S 1.6, 6 runs (100 atoms): 666 to 1,255 s each on 4 vCPUs (AMD EPYC, Intel Xeon).", "r²SCAN+rVV10 relaxation in VASP, 6 runs (100 atoms): 450 to 1,329 s each on 16 vCPUs (AMD EPYC, Intel Xeon).", "r²SCAN response to a field in VASP, 3 runs (100 atoms): 1,581 to 3,539 s each on 16 vCPUs (AMD EPYC, Intel Xeon).", "r²SCAN+rVV10 force constants in VASP, 3 runs (100 atoms): 361 to 486 s each on 16 vCPUs (AMD EPYC, Intel Xeon).", "r²SCAN+rVV10 elastic constants in VASP, 6 runs (100 atoms): 641 to 1,230 s each on 16 vCPUs (AMD EPYC, Intel Xeon).", "HSE06 levels in VASP, 4 runs (100 atoms): 153 to 192 s each on 16 vCPUs (AMD EPYC, Intel Xeon).", "r²SCAN optical spectrum in VASP, 4 runs (100 atoms): 334 to 633 s each on 16 vCPUs (AMD EPYC, Intel Xeon).", "r²SCAN response to a field in VASP, with no result: 76 s on 16 vCPUs (Intel Xeon)."]}